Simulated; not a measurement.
{"formula": "CuZn2AlS4", "space_group": "I-42m", "property": "electric field gradients and quadrupole couplings", "method": {"name": "r²SCAN", "program": "dft", "known_error": "In our tests on 74 crystals, 83 quadrupole couplings of various elements lay typically 10% from the measured ones, and within 25% four times in five, though small ones can be far off."}, "notes": ["The gradients are for atoms at rest. Vzz is the tensor's principal value of largest size. A coupling is the size of eQVzz/h, for the isotope's tabulated quadrupole moment Q (Stone, IAEA, INDC(NDS)-0833, 2021).", "The remaining notes are on the crystal's structure and ground state.", "r²SCAN puts Cu's and Ag's filled d levels too high, so such a compound's gap is typically 0.6 to 1.1 eV too narrow, and can close."], "structure": {"cell": {"a": 5.343, "c": 10.63}, "sites": [["Cu", "2a", 0, 0, 0], ["Zn", "4d", 0, 0.5, 0.25], ["Al", "2b", 0, 0, 0.5], ["S", "8i", 0.2463, 0.2463, 0.3786]], "relaxed_in": "r²SCAN", "starting_structure": "a calculated one, made by putting other elements into a structure from the Materials Project or the Crystallography Open Database and relaxing it with the learned potential PET-OMat"}, "values": {"sites": {"Cu": {"Vzz_1e21_V_per_m2": 1.28, "asymmetry": 0.0, "Vzz_axis": "along c", "isotope": "63Cu", "quadrupole_coupling_size_MHz": 6.8, "highest_NQR_line_MHz": 3.4}, "Zn": {"Vzz_1e21_V_per_m2": -0.32, "asymmetry": 0.0, "isotope": "67Zn", "quadrupole_coupling_size_MHz": 0.938, "highest_NQR_line_MHz": 0.281}, "Al": {"Vzz_1e21_V_per_m2": -0.13, "asymmetry": 0.0, "isotope": "27Al", "quadrupole_coupling_size_MHz": 0.46, "highest_NQR_line_MHz": 0.138}, "S": {"Vzz_1e21_V_per_m2": -2.85, "asymmetry": 0.68, "isotope": "33S", "quadrupole_coupling_size_MHz": 4.78, "highest_NQR_line_MHz": 2.56}}}, "ground_state": {"method": "r²SCAN", "program": "dft", "energy_above_hull_meV_per_atom": 1, "magnetic_order": "none"}, "notes_on_the_results": {"notes": ["By Löwdin's projections, Cu's d orbitals hold 9.84 electrons, and dxy + dx²−y² − (dxz + dyz)/2 − dz² is +0.01, with z along the axis of Vzz. These counts move charge from anions to cations, so they compare only between sites with like neighbours, and to about 0.03 electron. A positive imbalance makes Vzz more positive, but uneven p orbitals, which aren't counted, often outweigh it."]}, "run_times": {"this_property": ["r²SCAN single point with electric field gradients (8 atoms, 245 k-points): 8 s on 4 vCPUs (AMD EPYC).", "r²SCAN single point (8 atoms, 245 k-points): 10 s on 4 vCPUs (AMD EPYC).", "Together these used 72 vCPU-seconds."]}}